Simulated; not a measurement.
{"formula": "CeCoSi", "space_group": "P4/nmm", "property": "magnetocrystalline anisotropy and orbital moments", "method": {"name": "r²SCAN with spin–orbit coupling, by second variation with a local stand-in for r²SCAN's exchange–correlation kernel in the spins' response", "program": "dft", "known_error": "Our tests hardly cover such a crystal, and so don't give its error."}, "notes": ["None of the figures below is given as a value, since its Ce has a 4f moment, which semilocal functionals spread into a band, so that in our tests on CeRh₃B₂ and CePd₂Al₃, of three such metals, PBE's easy direction was wrong.", "The finest k-mesh has 3,456 points, with 72 empty bands and a smearing of 0.1 eV.", "In the calculated order, spins are parallel out to 2.86 Å, and opposed in all of the Ce–Co pairs at 2.96 Å and in none of the Ce–Ce pairs at 3.79 Å. The real crystal's pattern can be another.", "The remaining notes are on the crystal's structure and ground state.", "r²SCAN leaves the 4f electron of trivalent Ce at the Fermi level, which can make an insulator a metal. A partly filled 4f shell has several states in r²SCAN, and a calculation can end in one that is up to 0.1 eV per atom above the lowest.", "r²SCAN can give a metal moments that are too large, or that the real one lacks, and can choose the wrong order."], "caution": "The crystal's structure or ground state is in some doubt; see the notes after the results.", "values": {"anisotropy_constant_MJ_per_m3": null}, "structure": {"origin_choice": 2, "cell": {"a": 4.039, "c": 6.827}, "sites": [["Ce", "2c", 0.25, 0.25, 0.3171], ["Co", "2a", 0.75, 0.25, 0], ["Si", "2c", 0.25, 0.25, 0.831]], "relaxed_in": "r²SCAN", "starting_structure": "a calculated one from the Materials Project"}, "ground_state": {"method": "r²SCAN", "program": "dft", "energy_above_hull_meV_per_atom": 0, "magnetic_order": "ferrimagnetic"}, "notes_on_the_results": {"notes": ["Spin–orbit coupling is added to the collinear state by second variation. In r²SCAN the spin moments within atomic spheres are Ce 0.88, Co −0.86 μB. The net spin moment gives μ₀M = 0.08 T. The magnetic atoms are taken to be those of Ce and Co.", "The spins come out lying in the plane at right angles to c. Along c they cost 0.0258 meV per magnetic atom more, so K = −0.148 MJ/m³, to within about 0.047 from the k-points and their smearing.", "Orbital moments within atomic spheres, in second variation, with the spins along c and then along a, and positive where parallel to the atom's spin: Ce −0.217 and −0.209; Co 0.029 and 0.038 μB.", "The remaining notes are on the crystal's structure and ground state.", "Learned potentials relaxed some other structures of this formula and put them higher, and DFT didn't calculate them, so one may still be lower."]}, "run_times": {"this_property": ["r²SCAN single point with force-theorem magnetic anisotropy (6 atoms, 432 k-points, spin-polarised): 66 s on 4 vCPUs (AMD EPYC).", "r²SCAN single point with force-theorem magnetic anisotropy (6 atoms, 432 k-points, 3,456-point k-mesh for the non-self-consistent bands, spin-polarised): 48 s on 16 vCPUs (AMD EPYC).", "pymatgen, Ewald sums of magnetic dipoles: 1 s on 4 vCPUs (Intel Xeon).", "Together these used 17 vCPU-minutes."]}}